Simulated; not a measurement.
{"formula": "HfVTe4", "space_group": "P2/m", "property": "Bader charges", "method": {"name": "r²SCAN+rVV10, with Bader's analysis of the density", "program": "our DFT code", "known_error": "In our tests on over 100 crystals, our DFT code's and VASP's mean charges of an element differed by 0.01 e in the median, and by about 0.3 e at most, in perchlorates, where our DFT code's match a calculation with all the electrons."}, "notes": ["Sites are numbered by element in the order of the structure's list, and are given only where an element's atoms differ by 0.05 e or more.", "A Bader charge is not an oxidation state: in a salt it's usually smaller, and in an alloy it also counts how the atoms share the space.", "Our own script averages the atoms' charges, and gives any maximum of the density on a bond between two like atoms of a non-metal or metalloid to those atoms.", "Electrons between the atoms, as in an electride, count as an atom's unless the density has a maximum there.", "The values leave out spin–orbit coupling.", "The remaining notes are on the crystal's structure and ground state.", "r²SCAN+rVV10 can give a metal moments that are too large, or that the real one lacks, and can choose the wrong order."], "caution": "The crystal's structure or ground state is in some doubt; see the notes after the results.", "structure": {"cell": {"a": 6.611, "b": 3.795, "c": 7.282, "beta": 107.13}, "sites": [["Hf", "1a", 0, 0, 0], ["V", "1e", 0.5, 0.5, 0], ["Te", "2m", 0.2649, 0, 0.7538], ["Te", "2n", 0.2574, 0.5, 0.2559]], "relaxed_in": "r²SCAN+rVV10", "starting_structure": "a calculated one from the Alexandria database"}, "values": {"mean_charges_e": {"Hf": 1.75, "V": 1.17, "Te": -0.73}, "charges_of_unlike_sites_e": {"Te1": -0.7, "Te2": -0.77}, "mean_basin_volumes_Å3": {"Hf": 14.5, "V": 11.9, "Te": 37.0}}, "ground_state": {"method": "r²SCAN+rVV10", "program": "our DFT code", "energy_above_hull_meV_per_atom": 79, "magnetic_order": "ferromagnetic", "kind_of_order_is_decided_in_this_method": false}, "notes_on_the_results": {"notes": ["The remaining notes are on the crystal's structure and ground state.", "The magnetic order is undecided, since the lowest states are too close to rank with confidence."]}, "run_times": {"this_property": ["Our DFT code, r²SCAN+rVV10 single point with Bader charges (6 atoms, 560 k-points, spin-polarised): 23 s on 16 vCPUs (AMD EPYC)."]}}